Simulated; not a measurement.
{"formula": "ZnSnSi2O6", "space_group": "C2/c", "property": "elastic stiffness", "method": {"name": "r²SCAN, from the stresses under strains of about 1% with the atoms relaxed, at 0 K", "program": "dft", "known_error": "In our tests of r²SCAN on semiconductors and insulators without moments, the bulk modulus was typically 6% from the measured one (167 crystals), and the shear modulus 4%, mostly too high (57)."}, "notes": ["The constants are the independent ones, in Voigt's notation, with x along a and y in the plane of a and b.", "The first three moduli are a polycrystal's, as Hill's means of Reuss's and Voigt's bounds, and they give the sound speeds and the Debye temperature. The hydrostatic bulk modulus is a single crystal's, in the limit of zero pressure. The minimum conductivity is Cahill's estimate of what vibrations alone would carry in the same solid fully disordered, at high temperature, and isn't the crystal's.", "An elastically stable crystal can still have unstable vibrations.", "The values leave out spin–orbit coupling.", "The remaining notes are on the crystal's structure and ground state.", "The gap in r²SCAN is typically 20 to 30% too narrow, by our tests."], "caution": "Some of these results are doubtful; see the notes after them.", "structure": {"cell": {"a": 10.815, "b": 9.629, "c": 5.437, "beta": 110.2}, "sites": [["Zn", "4e", 0, 0.2132, 0.25], ["Sn", "4e", 0, 0.6498, 0.25], ["Si", "8f", 0.2285, 0.0945, 0.7192], ["O", "8f", 0.0905, 0.1812, 0.6179], ["O", "8f", 0.1441, 0.3071, 0.167], ["O", "8f", 0.2277, -0.0084, 0.9586]], "relaxed_in": "r²SCAN", "starting_structure": "a calculated one from the Materials Project"}, "values": {"bulk_modulus_GPa": 79.8, "shear_modulus_GPa": 44.1, "young_modulus_GPa": 112, "poisson_ratio": 0.27, "elastically_stable": true, "elastic_constants_GPa": {"C11": 163, "C12": 68.2, "C13": 70.5, "C22": 72.6, "C23": 41.4, "C33": 239, "C44": 44.2, "C55": 61.6, "C66": 46.4, "C15": 26.4, "C25": 6.8, "C35": 24.8, "C46": 1.7}, "density_g_per_cm3": 4.2, "hydrostatic_bulk_modulus_GPa": 66.9, "bulk_modulus_bounds_GPa": [66.9, 92.7], "shear_modulus_bounds_GPa": [38.1, 50.0], "universal_anisotropy_index": 2.0, "bulk_over_shear_modulus": 1.81, "young_moduli_along_x_y_z_GPa": [89.0, 42.9, 202], "linear_compressibilities_along_x_y_z_per_TPa": [0.41, 12.4, 2.17], "longitudinal_sound_speed_km_per_s": 5.74, "transverse_sound_speed_km_per_s": 3.24, "mean_sound_speed_km_per_s": 3.6, "debye_temperature_K": 453, "minimum_lattice_thermal_conductivity_W_per_m_K": 1.2}, "ground_state": {"method": "r²SCAN", "program": "dft", "energy_above_hull_meV_per_atom": 86, "magnetic_order": "none"}, "notes_on_the_results": {"notes": ["The crystal is so anisotropic that its polycrystal's bulk modulus, and what follows from that, is only a rough guide.", "The remaining notes are on the crystal's structure and ground state.", "The crystal's relaxation moved far from the starting structure."]}, "run_times": {"this_property": ["r²SCAN relaxation in a fixed cell for the elastic constants, 9 runs (20 atoms, 75 k-points): from 14 s (3 steps) to 37 s (7 steps) on 16 vCPUs (Intel Xeon), summing to 3.7 min."]}}